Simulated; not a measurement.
{"formula": "Tl2AgVBr6", "space_group": "P-1", "property": "refractive index and optical absorption", "method": {"name": "r²SCAN+U+rVV10 by independent particles, moved to HSE06's gap, without excitons, local fields, phonons or spin–orbit coupling", "program": "dft", "known_error": "We have no test on magnets, and in our tests on 54 other crystals with direct gaps over 1.2 eV, it missed the refractive index measured below the gap by 3% on average."}, "notes": ["In a magnet one shift for all transitions is crude, and those within an ion's own shell, which colour many such crystals, are missing. If p, d or f levels of Tl form a band edge, spin–orbit coupling mixes them, which can brighten a weak or forbidden transition, though not one that parity forbids, and can shrink the spread between polarisations.", "HSE06 can hold up moments and open a false gap in a compound that is really a metal, as many with one d electron or a mixed valence are.", "The onsets share the error of HSE06's gap. In our tests on 44 magnetic insulators of 3d metals, HSE06 missed the measured gap, mostly an edge of absorption, by 0.7 eV on average, and was usually too wide.", "The remaining notes are on the crystal's structure and ground state.", "In our tests on five chlorides and bromides, the gap in r²SCAN with a U was up to 1.5 eV too narrow.", "r²SCAN+U+rVV10 can choose the wrong magnetic order, or give one to a crystal that really has none."], "caution": "The crystal's structure or ground state is in some doubt; see the notes after the results.", "values": {"refractive_index_at_long_wavelengths": 2.2, "electronic_permittivity": 4.84, "refractive_index_at_589_nm": 2.35, "refractive_index_at_589_nm_by_polarisation": {"at 61° from c": 2.32, "at 31° from c": 2.35, "at 39° from a": 2.39}, "birefringence_at_long_wavelengths": 0.026, "birefringence_at_589_nm": 0.072, "abbe_number": null, "onset_of_direct_absorption_at_1_per_μm_eV": 2.36, "onset_above_band_gap_eV": 0.09, "onset_of_direct_absorption_at_10_per_μm_eV": 3.42, "direct_absorption_at_589_nm_per_μm": 0, "efficiency_of_an_ideal_solar_cell_0.5_μm_thick_by_direct_absorption_percent": 14.2}, "structure": {"cell": {"a": 7.305, "b": 7.27, "c": 7.407, "alpha": 117.47, "beta": 119.58, "gamma": 90.49}, "sites": [["Tl", "2i", 0.2597, 0.7437, 0.4994], ["Ag", "1a", 0, 0, 0], ["V", "1e", 0.5, 0.5, 0], ["Br", "2i", 0.1964, 0.6733, 0.9854], ["Br", "2i", 0.2887, 0.2872, 0.5291], ["Br", "2i", 0.3006, 0.1849, 0.965]], "relaxed_in": "r²SCAN+U+rVV10 (U = 1 eV on V)", "starting_structure": "a calculated one from the Alexandria database"}, "ground_state": {"method": "r²SCAN+U+rVV10", "program": "dft", "energy_above_hull_meV_per_atom": 17, "magnetic_order": "antiferromagnetic", "kind_of_order_is_decided_in_this_method": false}, "notes_on_the_results": {"notes": ["Every transition is moved up by 1.03 eV, which makes the least direct gap 2.34 eV, as in HSE06. The band gap in HSE06 is 2.27 eV, and without phonons nothing is absorbed between the two.", "The transition across r²SCAN+U+rVV10's least direct gap is forbidden or nearly so: its Kane energy 2|p|²/m is under 0.01 eV. The first transition at that point whose mean Kane energy is 1 eV or more lies 1.83 eV higher.", "Some polarisation reaches 1 per μm at 2.34 eV, and at 2.54 eV all of them do, a spread of 0.20 eV. The first polarisation lies at 17° from c and the last at 20° from c, 32° apart.", "Up to 9 eV, the mean ε₂, smoothed by 0.1 eV, has peaks of 0.66 at 2.5 eV, 3.2 at 4.0 eV and 6.5 at 6.6 eV.", "The mean index rises by 0.0753 from 656 to 486 nm, for an Abbe number of 18.0, which doesn't count, since the crystal absorbs at or near those wavelengths.", "Sunlight (AM1.5G) offers 9.5 mA/cm² above the band gap of 2.27 eV, of which a film 500 nm thick on a mirror, with no reflection at its front, absorbs 7.9 by direct transitions. With only the radiative loss of a perfect absorber with that gap, a film's efficiency would be 14.2%.", "The remaining notes are on the crystal's structure and ground state.", "The magnetic order is undecided, since the lowest states are too close to rank with confidence. The spins lie 7.3 Å or more apart and hardly couple, so they would be paramagnetic at all but the lowest temperatures.", "The gap depends on the order: in r²SCAN+U+rVV10 and on the same k-points, another state, with a net moment of 2.0 μB per formula unit, has a gap that is 0.16 eV narrower."]}, "run_times": {"this_property": ["HSE06 single point with band energies (20 atoms, 18 k-points, bands at 7 k-points, spin-polarised): 1.8 min on 32 vCPUs (Intel Xeon).", "r²SCAN+U+rVV10 single point with independent-particle optics (20 atoms, 72 k-points, 36-point k-mesh for the optics, 212 bands, k·p interpolation between the k-points, spin-polarised): 8.7 min on 16 vCPUs (Intel Xeon).", "r²SCAN+U+rVV10 single point with independent-particle optics (20 atoms, 72 k-points, 1 k-point for the optics, 42 empty bands, spin-polarised): 88 s on 16 vCPUs (Intel Xeon).", "Together these used 3.7 vCPU-hours."]}}